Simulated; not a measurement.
{"formula": "Ba2Ag6ZnSn", "space_group": "R-3m", "property": "Mössbauer parameters", "of": {"nucleus": "119Sn"}, "method": {"name": "r²SCAN", "program": "dft", "known_error": "In our tests its isomer shifts missed 27 measured ones by 0.12 mm/s on average, and its splittings were typically a quarter off, and too large for tin(II)."}, "notes": ["The parameters are for atoms at rest. Velocities are for the γ ray of 23.87 keV. The splitting has the sign of eQVzz, for the excited level's tabulated quadrupole moment Q of −132 mb (Stone, IAEA, INDC(NDS)-0833, 2021).", "The isomer shift is against CaSnO₃ or SnO₂, from the density at the nucleus by a straight line that is fitted to the measured shifts of 27 sites. How well it ranks similar crystals hasn't been tested.", "Spin–orbit coupling is left out, which can move the gradients at and beside Sn. In our tests it moved some heavy elements' by next to nothing, and Bi's in Bi₂Se₃ by over half."], "structure": {"cell": {"a": 6.94, "c": 18.685}, "sites": [["Ba", "6c", 0, 0, 0.2121], ["Ag", "18h", 0.1369, 0.8631, 0.6207], ["Zn", "3a", 0, 0, 0], ["Sn", "3b", 0, 0, 0.5]], "relaxed_in": "r²SCAN", "starting_structure": "a calculated one from the Alexandria database"}, "values": {"sites": {"Sn": {"isomer_shift_mm_per_s": 1.76, "quadrupole_splitting_mm_per_s": -0.13, "Vzz_1e21_V_per_m2": 1.62, "asymmetry": 0, "Vzz_axis": "along c"}}}, "ground_state": {"method": "r²SCAN", "program": "dft", "energy_above_hull_meV_per_atom": 81, "magnetic_order": "none"}, "notes_on_the_results": {"notes": ["By Löwdin's projections, Sn's valence shell holds 1.54 s and 3.45 p electrons, of which the p orbital along the axis of Vzz holds 1.13 electrons, and the two across it 1.16 each on average. These counts move charge from anions to cations, so they compare only between sites with like neighbours, and to about 0.03 electron. In our tests an imbalance of under 0.2 electron followed the gradient poorly. In a few test crystals an s electron was worth about +3.6 mm/s of shift, and a p electron −0.4."]}, "run_times": {"this_property": ["r²SCAN single point with electric field gradients, 2 runs (10 atoms): 18 s (9×9×9 k-mesh) and 35 s (12×12×12 k-mesh) on 16 vCPUs (Intel Xeon).", "r²SCAN single point (10 atoms, 7×7×7 k-mesh): 39 s on 4 vCPUs (Intel Xeon).", "Together these used 17 vCPU-minutes."]}}